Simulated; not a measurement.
{"formula": "KEuS2", "space_group": "R-3m", "property": "optical response and colour of a metal", "method": {"name": "r²SCAN+rVV10", "program": "dft", "known_error": "In our tests on 21 metals, its reflectance near 633 nm missed the measured one by 4 percentage points in the median, but by 19 to 28 in copper, TiN and AuAl₂, and in an earlier test by 38 in VN."}, "notes": ["The spectrum is that of independent particles, without local fields or spin–orbit coupling. The free electrons' damping isn't calculated, but taken as 0.1 eV. The transitions between bands are smeared by 0.1 eV, and their lifetimes, which would smooth peaks and dips, are left out.", "A reflectance is a flat surface's at normal incidence, and the colour is that of its mirror reflection in daylight. They and ε are means over polarisations. The film is free-standing and has that mean ε, and the sunlight is AM1.5G. The sphere is far smaller than the wavelength, and a value for a range is a mean over photon energy. The dip is the lowest clear local minimum from 390 to 750 nm, and its place is only rough.", "These are the figures of the magnetic order that is given, and can change much with that order. The plasma energy and colour can be far off if the moments are false. r²SCAN+rVV10 misplaces the f levels of Eu, so the transitions from or to them are unreliable.", "The lowest plasmon is taken as the first energy at which ε₁ rises through zero with an ε₂ under 2, or under 5 if that zero is sharp. The strongest peak of energy loss can lie far higher. Over 8 eV ε₁ often grazes zero, so the plasmon can be many eV wide, and another zero could have counted. Its energy hasn't been tested against measurement.", "The remaining notes are on the crystal's structure and ground state.", "r²SCAN can make the volume of a compound of divalent Eu 5% too small. It also binds trivalent Eu too weakly, by about 0.6 eV for each Eu atom beyond its usual error, in our test against measurement."], "caution": "The crystal's structure or ground state is in some doubt; see the notes after the results.", "values": {"unscreened_plasma_energy_of_free_electrons_eV": 1.27, "least_unscreened_plasma_energy_over_polarisations_eV": 0.38, "polarisation_of_plasmon_and_onset": "across c", "lowest_plasmon_eV": 12.38, "interband_onset_eV": null, "reflectance_percent": {"450 nm": 16, "550 nm": 11, "633 nm": 13, "650 nm": 13}, "permittivity_at_633_nm": {"ε1": 3.8, "ε2": 1.9}, "dip_in_reflectance": {"wavelength_nm": 570, "reflectance_percent": 11}, "interband_ε2": {"0.5 eV": 2.0, "0.75 eV": 2.3, "1 eV": 2.0, "1.25 eV": 2.2, "1.5 eV": 2.8, "2 eV": 1.9, "3 eV": 0.65, "5 eV": 3.3}, "colour_CIELAB": {"L*": 41, "a*": 3, "b*": -8, "C*": 9}, "sunlight_absorbed_by_an_opaque_piece_percent": 84, "daylight_through_a_10_nm_film_percent": 86, "width_of_hyperbolic_range_eV": 0.16, "absorption_of_a_small_sphere_in_water_um2_per_um3": {"400 to 700 nm": 5.7, "700 to 1350 nm": 6.1}, "mean_interband_ε2_from_800_to_2500_nm": 2.4}, "structure": {"cell": {"a": 4.16, "c": 21.511}, "sites": [["K", "3a", 0, 0, 0], ["Eu", "3b", 0, 0, 0.5], ["S", "6c", 0, 0, 0.2352]], "relaxed_in": "r²SCAN+rVV10", "starting_structure": "a measured one from the Crystallography Open Database"}, "ground_state": {"method": "r²SCAN+rVV10", "program": "dft", "energy_above_hull_meV_per_atom": 20, "magnetic_order": "ferromagnetic", "kind_of_order_is_decided_in_this_method": false}, "notes_on_the_results": {"notes": ["The free electrons' plasma energy is 1.27 eV (1.5 across c and 0.4 along c). The plasmon is given for light polarised across c, where the crystal conducts best. That polarisation's ε₁ first rises through zero at 0.64 eV, but with an ε₂ of 4.8 that is too damped to count as a plasmon. With such a loss a zero counts only if its width is under a fifth of its energy, and this one's width is more than that energy. The lowest zero that is sharp, or has little loss, is the plasmon at 12.38 eV.", "Up to 8 eV, the mean ε₂ of the transitions between bands has local peaks of 2.1 at 2.7 eV and 6.1 at 7.5 eV. For light polarised across c, the ε₂ of the transitions between bands is already over 1 at 0.3 eV, the lowest energy that is looked at, so no onset is given. But it falls under 1 higher up. Counting only energies below 5 eV, it stays there longest from 2.24 eV, and that stretch ends at 3.15 eV. A clear window, in which it stays under 1 just above the plasmon, is looked for only where the plasmon lies under 5 eV.", "At 633 nm, depending on the polarisation, it reflects 11% across c and 18% along c, a contrast of 6 points by the unrounded values.", "Between 0.5 and 5 eV, a small sphere of it in water absorbs with its most prominent peak at 1.60 eV, where its cross-section for each volume is 8.9 μm² per μm³ and ε is 2.3 + 3.1i for the polarisation that absorbs most. By 5 eV that cross-section has risen further, to 23. The sphere's plasmon needs ε₁ near −3.5 and a small ε₂.", "From 0.3 eV, the lowest energy that is looked at, to 0.46 eV the crystal is hyperbolic: ε₁ is negative for one polarisation and positive for another, and in both larger in size than ε₂. The loss matters least at 0.40 eV, where ε is −10 + 6.0i across c and 5.4 + 0.56i along c. Its upper end is set by the negative ε₁, and just beyond it ε is −4.0 + 4.3i across c.", "The remaining notes are on the crystal's structure and ground state.", "Its Eu has a moment of about 6 μB, which marks it as trivalent, or nearly so. The real trivalent ion has no moment in its ground state, since its orbital moment, which is left out here, cancels its spin. r²SCAN+rVV10 also puts its one empty majority-spin 4f level at or just above the Fermi level, which closes any real gap or makes it far too narrow.", "The magnetic order is undecided, since the lowest states are too close to rank with confidence.", "r²SCAN puts europium's filled 4f states too high, which often closes a gap, and then makes its magnetic order unreliable. In that functional the crystal's electrons nearly fill whole bands, so the real one may well be a semiconductor.", "r²SCAN+rVV10 can choose the wrong magnetic order in a metal."]}, "run_times": {"this_property": ["r²SCAN+rVV10 single point with independent-particle optics (4 atoms, 2,048 k-points, 43 empty bands, spin-polarised): 2.3 min on 16 vCPUs (AMD EPYC)."]}}